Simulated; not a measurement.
{"formula": "La3RhZn", "space_group": "C2/m", "property": "relaxed structure and formation energy", "method": {"name": "r²SCAN", "program": "dft", "known_error": "On alloys and other crystals with few anions or none in our tests, it missed measured formation enthalpies by 0.05 eV per atom and volumes by 1.5% on average. Its competing phases and elements may have used any of our builds. Put on one zero, their energies agreed within 0.13 meV per atom in nine of ten, but about one magnetic run in fifty ended in another state."}, "notes": ["A learned potential took the relaxation's first steps, and DFT finished it. No distortion of lower symmetry was looked for, except any that an order of spins or orbitals brings, so the crystal may be unstable against one.", "The hull is built from a list of measured and predicted phases of these elements, in the same method. Most of those were relaxed by a learned potential and then loosely by DFT, which in a few left the potential's cell as it was.", "In our tests the cohesive energies of 22 transition metals missed by 0.4 eV per atom on average, and a compound carries its elements' errors in proportion.", "The states at the Fermi level are averaged over about 0.1 eV.", "A label such as La1 counts that element's sites, in the structure's order.", "The formation energy is relative to double hcp La, fcc Rh and hcp Zn.", "Our list of phases has no other structure of this formula, so none was compared."], "structure": {"cell": {"a": 11.803, "b": 5.505, "c": 9.381, "beta": 112.64}, "sites": [["La", "4i", 0.1213, 0, 0.4152], ["La", "4i", 0.341, 0, 0.8512], ["La", "4i", 0.3768, 0, 0.2219], ["Rh", "4i", 0.392, 0, 0.5528], ["Zn", "4i", 0.0878, 0, 0.9546]], "relaxed_in": "r²SCAN", "before_relaxation": {"source": "a calculated one from the Alexandria database", "space_group": "C2/m", "cell": {"a": 11.826, "b": 5.544, "c": 9.363, "beta": 112.32}, "sites": [["La", "4i", 0.1215, 0, 0.4162], ["La", "4i", 0.3434, 0, 0.8516], ["La", "4i", 0.3743, 0, 0.2224], ["Rh", "4i", 0.3908, 0, 0.5523], ["Zn", "4i", 0.0893, 0, 0.9516]]}}, "values": {"formation_energy_eV_per_atom": -0.456, "energy_above_hull_meV_per_atom": 49, "cohesive_energy_eV_per_atom": 4.2, "band_gap_eV": 0.0, "states_at_fermi_level_per_eV_per_atom": 0.71, "unenhanced_sommerfeld_coefficient_mJ_per_K2_per_mol_of_atoms": 1.67, "density_g_per_cm3": 6.91, "volume_Å3_per_atom": 28.13, "magnetic_order": "none", "dimensions_of_bonding": 3, "is_polar": false, "nearest_neighbours_Å": {"Zn–Zn": 2.53, "La–Rh": 2.73}, "neighbours": {"La1": "3 Rh (2 at 2.78 and 1 at 2.95 Å), 1 Zn at 3.40 Å and 8 La at 3.77 to 3.95 Å", "La2": "1 Rh at 3.08 Å, 5 Zn (2 at 3.23, 1 at 3.48 and 2 at 3.85 Å) and 8 La at 3.34 to 3.91 Å", "La3": "2 Rh at 2.73 and 3.04 Å, 3 Zn (2 at 3.32 and 1 at 3.37 Å) and 6 La (1 at 3.34, 3 at 3.65 and 2 at 3.89 Å)", "Rh": "6 La at 2.73 to 3.08 Å and 1 Rh at 3.07 Å", "Zn": "1 Zn at 2.53 Å and 7 La at 3.23 to 3.48 Å"}, "lowest_mixture_of_other_formulas": [{"formula": "La7Rh3", "space_group": "P6_3mc", "share_of_atoms": 0.667, "formation_energy_eV_per_atom": -0.572, "structure_is_from": "the Materials Project"}, {"formula": "LaZn2", "space_group": "Imma", "share_of_atoms": 0.2, "formation_energy_eV_per_atom": -0.4, "structure_is_from": "the Materials Project"}, {"formula": "LaZn", "space_group": "Pm-3m", "share_of_atoms": 0.133, "formation_energy_eV_per_atom": -0.329, "structure_is_from": "the Materials Project"}], "energy_above_that_mixture_meV_per_atom": 49}, "notes_on_the_results": {"notes": ["No lower state came from starting with parallel or opposed spins."]}, "run_times": {"relaxation_and_ground_state": ["The learned potential PET-MAD, first guess at the structure, which DFT may not use (10 atoms): 18 s on 4 vCPUs (AMD EPYC).", "r²SCAN single point, 3 runs (10 atoms): from 23 s (120 k-points, light settings) to 35 s (45 k-points, spin-polarised) on 4 vCPUs (Intel Xeon), summing to 89 s.", "r²SCAN single point, 9 runs: from 19 s (10 atoms, 120 k-points, spin-polarised, light settings) to 61 s (20 atoms, 60 k-points, spin-polarised, light settings) on 16 vCPUs (Intel Xeon), summing to 5.0 min.", "r²SCAN relaxation (10 atoms, 160 k-points, 7 steps): 30 s on 16 vCPUs (Intel Xeon).", "r²SCAN single point with band energies (10 atoms, 192 k-points, bands at 219 k-points): 31 s on 16 vCPUs (Intel Xeon).", "Together these used 1.7 vCPU-hours."]}}